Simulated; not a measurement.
{"material": "amorphous SiO₂/largely crystalline HfO₂ with an oxide layer of 50% Mo and 50% P", "family": "dipole layers between amorphous silica and largely crystalline hafnia", "design": {"dopant": "Mo", "codopant": "P", "share": 50}, "added_cations_1e14_per_cm2": {"Mo": 3.63, "P": 3.63}, "method": "Learned potentials made this structure. NEP89 quenched the two films, and PET-MAD relaxed them, and then, with every mass set to 25 u, melted the middle of the stack at 5000 K, held it at 3200 K for 4.5 ps, cooled it to 1400 K in 9 ps and then to 100 K, and relaxed it. r²SCAN at 500 eV (PAW, Γ point, dipole correction) then relaxed it for up to 12 steps, towards 0.12 eV/Å. Atoms tagged 0 stayed where the potentials put them, and those tagged 2 moved as one body. The undoped stacks' and crystalline oxides' values were calculated beforehand in the DFT code, with the same PAW files. A threshold shift is the vacuum step of a blank, which is the same stack with a layer of HfO₂, less this stack's. In trials with P alone, no chain of bonds joined the silica to the hafnia in 3 of 16 cells. The shift of such a cell is that of two separate faces with the oxide between them, and not of a bonded gate stack.", "check_against_measurements": "This method missed its check: for six elements, differences between mean shifts were 0.32 V off, where 0.25 was allowed and predicting no change gives 0.44. That supports a large change's direction, and not its size. The other quantities are unchecked. No measured shift was compared for Mo. No measured shift was compared for P.", "limits": "There is no silicon channel, gate metal or fixed charge, and the layer was put at the interface by hand. The potentials have no explicit long-range electrostatics. PET-MAD's energies favour large dipoles more than r²SCAN's do, so it probably exaggerates differences between layers. The slab's free faces can set its gap. The melt's height is fixed by an assumed volume for each oxide, which the added thickness mostly repeats.", "note": "This is one small glass. Its step scatters from glass to glass by 0.6 to 1.2 V, depending on the layer, so only the mean of many is a prediction. A state's shares are as the DFT code divides it among the atoms, and another division would give other shares.", "zero_of_the_shifts": "The blank only adds HfO₂ to HfO₂, which should shift nothing, yet its vacuum step lies 0.26 ± 0.05 V from that of the stack with no layer, for an unknown cause. So the zero of these shifts is unsure by about that much, and those from the blank were mostly more negative than the measured ones.", "threshold_shift_of_all_cells_V": {"mean": -0.335, "standard_error": 0.084, "cells": 124, "mean_from_the_stack_with_no_layer": -0.061}, "r2SCAN": {"vacuum_step_hafnia_less_silica_eV": -0.758, "slab_gap_eV": 2.555, "highest_filled_state_shares": {"O": 0.95, "Si": 0.0, "Hf": 0.05, "Mo": 0.0, "P": 0.0}, "lowest_empty_state_shares": {"O": 0.38, "Si": 0.0, "Hf": 0.03, "Mo": 0.58, "P": 0.01}, "threshold_shift_V": -0.827, "largest_force_left_eV_per_angstrom": 0.074, "dopants": {"Mo": {"effective_coordination_number": 4.0, "oxygen_bond_angstrom": 1.79, "share_of_its_oxygens_on_Si": 0.06, "share_of_its_oxygens_on_Hf": 0.53}, "P": {"effective_coordination_number": 3.92, "oxygen_bond_angstrom": 1.531, "share_of_its_oxygens_on_Si": 0.2, "share_of_its_oxygens_on_Hf": 0.4}}, "Si_O_Si_bridges": 45, "oxygens_on_one_Si": 5, "O_O_bonds": 0}, "structure_from_the_learned_potentials": {"cell_angstrom": [10.5, 10.5, 31.0], "elements": "O O Si O O O O Si O O O Si O O O Si O Si Si O O O O O O O Si O Si Si O O O Si O O Si O Si O Si O O O O Si O O Si O Si O O O O Si O O Si O O Si Si O O Si Si O Si Si O O O Hf O Hf O Hf Hf Hf Hf Hf O O O O O Hf O O O O O O O Hf O Hf O Hf O Hf O O Hf O Hf O Hf O O O Hf O O O O Hf O O O O O Hf O Hf Hf O O O Hf O Hf O O O O Hf O Hf O O O O Mo O O O P O O O O Mo O Mo O Mo O O O O O O O O P P P O O O O O", "tags": "011101100111100111110100110110010101000001100110000011000111101100001101111222121222221211121211222122211122121111222122121211211211111122222121111111111111111111111111111111", "positions_angstrom": [[8.967, 6.445, 8.43], [9.591, 0.11, 12.916], [1.384, 3.374, 12.186], [4.991, 6.861, 9.926], [9.405, 0.626, 8.316], [8.344, 5.799, 12.699], [9.23, 4.759, 10.516], [9.169, 3.607, 6.561], [5.308, 5.463, 5.603], [5.566, 3.883, 13.074], [8.532, 8.297, 12.636], [7.642, 7.09, 12.044], [3.563, 7.946, 11.902], [7.286, 8.563, 8.194], [1.901, 3.538, 7.843], [0.476, 0.46, 12.106], [6.424, 2.881, 9.397], [2.018, 4.342, 9.232], [9.452, 10.353, 9.707], [2.909, 9.627, 10.05], [4.008, 9.13, 7.683], [3.616, 4.689, 9.335], [6.119, 5.39, 8.035], [0.86, 5.498, 9.104], [8.164, 10.3, 10.756], [5.017, 0.869, 14.178], [3.455, 10.267, 8.678], [8.25, 3.275, 12.548], [3.115, 9.466, 11.663], [6.698, 5.622, 6.483], [3.082, 10.198, 5.521], [0.141, 0.546, 10.528], [2.336, 0.606, 7.855], [8.29, 9.846, 12.325], [7.866, 4.524, 6.136], [0.963, 1.886, 12.616], [9.377, 0.523, 6.689], [7.292, 7.122, 6.128], [1.704, 3.716, 6.241], [3.676, 7.601, 5.387], [1.979, 0.696, 6.26], [1.662, 9.878, 12.242], [6.053, 7.109, 12.369], [3.804, 6.419, 7.567], [4.608, 0.813, 9.201], [4.18, 3.908, 12.224], [4.248, 2.743, 11.062], [8.884, 2.026, 6.237], [8.414, 7.812, 9.105], [9.402, 3.874, 8.146], [4.685, 5.792, 8.758], [0.396, 0.261, 6.112], [1.626, 3.507, 10.575], [2.776, 3.63, 12.979], [2.661, 4.949, 5.678], [9.754, 5.168, 9.051], [0.123, 4.007, 5.879], [0.172, 4.36, 12.643], [6.83, 2.89, 13.169], [4.041, 5.446, 11.831], [7.728, 7.273, 10.454], [7.172, 8.71, 6.56], [9.158, 4.548, 12.096], [6.335, 1.614, 12.196], [8.358, 9.813, 6.191], [4.127, 9.036, 6.066], [3.829, 6.07, 5.984], [2.122, 2.226, 5.684], [4.69, 6.869, 11.517], [5.178, 2.16, 9.873], [5.762, 9.239, 5.894], [9.685, 8.777, 9.376], [9.593, 6.18, 16.826], [6.776, 2.103, 19.464], [0.93, 8.932, 15.127], [3.846, 9.366, 24.078], [0.345, 5.485, 25.558], [2.093, 1.529, 25.181], [3.71, 8.086, 20.302], [7.342, 4.122, 24.088], [5.527, 5.319, 21.408], [2.095, 6.782, 25.186], [9.084, 5.532, 23.606], [7.346, 7.93, 25.613], [9.082, 0.281, 23.595], [0.344, 7.927, 25.608], [3.805, 9.772, 21.935], [0.344, 4.119, 24.083], [7.448, 9.499, 21.946], [9.478, 7.274, 20.752], [7.224, 1.458, 21.375], [5.597, 8.251, 23.797], [3.587, 3.356, 18.304], [2.093, 5.531, 23.602], [7.117, 6.611, 21.167], [0.407, 8.556, 20.107], [7.342, 2.677, 25.61], [7.344, 9.368, 24.078], [9.091, 3.005, 23.794], [8.952, 5.414, 21.453], [9.093, 8.252, 23.794], [0.343, 9.367, 24.079], [7.339, 0.235, 25.552], [0.308, 4.731, 21.951], [7.656, 8.292, 20.296], [0.309, 1.605, 21.578], [9.09, 1.531, 25.18], [5.592, 3.005, 23.796], [1.957, 0.516, 21.463], [5.596, 5.534, 23.604], [5.193, 1.076, 19.889], [1.125, 2.897, 18.184], [9.942, 1.882, 17.971], [2.455, 10.111, 16.431], [3.846, 0.232, 25.551], [2.096, 3.002, 23.791], [0.344, 2.675, 25.603], [9.116, 0.651, 21.449], [5.591, 0.282, 23.592], [3.845, 7.926, 25.608], [7.373, 4.294, 22.022], [2.094, 8.252, 23.794], [7.475, 8.253, 18.246], [5.596, 6.781, 25.191], [5.635, 8.884, 20.196], [5.09, 4.719, 18.202], [5.592, 1.528, 25.181], [9.035, 3.377, 16.972], [3.842, 4.229, 21.966], [0.336, 0.234, 25.551], [5.665, 0.022, 21.462], [8.912, 1.999, 19.599], [2.233, 5.462, 21.529], [6.053, 3.938, 19.841], [1.762, 7.092, 20.438], [0.386, 9.573, 21.918], [7.341, 5.485, 25.568], [9.093, 6.782, 25.19], [3.841, 2.674, 25.61], [3.844, 4.118, 24.085], [2.091, 0.279, 23.598], [2.008, 4.421, 19.844], [3.844, 5.484, 25.56], [2.188, 9.573, 20.062], [8.65, 5.042, 17.629], [0.872, 0.352, 18.302], [0.119, 8.423, 17.929], [5.3, 8.283, 16.609], [2.482, 9.124, 15.196], [6.964, 2.465, 14.733], [4.246, 6.01, 16.859], [4.74, 6.094, 19.591], [6.774, 9.936, 13.018], [5.528, 1.976, 15.933], [3.413, 8.007, 18.224], [0.554, 9.792, 16.915], [5.257, 0.375, 16.689], [6.762, 9.53, 17.171], [6.927, 5.426, 17.399], [9.169, 9.76, 19.965], [9.006, 4.969, 19.387], [6.144, 2.851, 17.439], [3.928, 6.807, 21.813], [3.291, 9.473, 14.039], [2.987, 7.727, 15.776], [9.777, 0.428, 16.412], [4.03, 7.502, 16.946], [2.329, 3.119, 19.141], [5.586, 0.42, 12.889], [7.662, 9.499, 15.763], [4.11, 2.818, 15.674], [2.535, 1.961, 20.114], [4.51, 10.408, 11.916], [7.378, 0.479, 18.069]]}, "structure_after_r2SCAN": {"cell_angstrom": [10.5, 10.5, 31.0], "elements": "O O Si O O O O Si O O O Si O O O Si O Si Si O O O O O O O Si O Si Si O O O Si O O Si O Si O Si O O O O Si O O Si O Si O O O O Si O O Si O O Si Si O O Si Si O Si Si O O O Hf O Hf O Hf Hf Hf Hf Hf O O O O O Hf O O O O O O O Hf O Hf O Hf O Hf O O Hf O Hf O Hf O O O Hf O O O O Hf O O O O O Hf O Hf Hf O O O Hf O Hf O O O O Hf O Hf O O O O Mo O O O P O O O O Mo O Mo O Mo O O O O O O O O P P P O O O O O", "tags": "011101100111100111110100110110010101000001100110000011000111101100001101111222121222221211121211222122211122121111222122121211211211111122222121111111111111111111111111111111", "positions_angstrom": [[8.967, 6.445, 8.43], [9.758, 0.035, 12.944], [1.399, 3.404, 12.18], [5.025, 6.852, 9.917], [9.405, 0.626, 8.316], [8.322, 5.781, 12.688], [9.23, 4.748, 10.513], [9.169, 3.607, 6.561], [5.308, 5.463, 5.603], [5.566, 3.763, 13.227], [8.657, 8.257, 12.593], [7.678, 7.103, 12.042], [3.553, 7.874, 11.824], [7.286, 8.563, 8.194], [1.901, 3.538, 7.843], [0.618, 0.432, 12.123], [6.474, 2.828, 9.439], [2.022, 4.348, 9.231], [9.526, 10.343, 9.712], [2.954, 9.645, 10.076], [4.008, 9.13, 7.683], [3.617, 4.697, 9.342], [6.119, 5.39, 8.035], [0.86, 5.498, 9.104], [8.274, 10.332, 10.803], [5.136, 0.697, 14.317], [3.455, 10.267, 8.678], [8.247, 3.268, 12.57], [3.235, 9.433, 11.669], [6.698, 5.622, 6.483], [3.082, 10.198, 5.521], [0.291, 0.402, 10.533], [2.336, 0.606, 7.855], [8.432, 9.822, 12.355], [7.866, 4.524, 6.136], [0.969, 1.915, 12.572], [9.377, 0.523, 6.689], [7.292, 7.122, 6.128], [1.704, 3.716, 6.241], [3.676, 7.601, 5.387], [1.979, 0.696, 6.26], [1.896, 9.976, 12.392], [6.09, 7.194, 12.365], [3.804, 6.419, 7.567], [4.608, 0.813, 9.201], [4.242, 3.86, 12.29], [4.308, 2.704, 11.114], [8.884, 2.026, 6.237], [8.414, 7.812, 9.105], [9.402, 3.874, 8.146], [4.685, 5.792, 8.758], [0.396, 0.261, 6.112], [1.647, 3.512, 10.57], [2.789, 3.662, 12.976], [2.661, 4.949, 5.678], [9.754, 5.168, 9.051], [0.123, 4.007, 5.879], [0.176, 4.377, 12.632], [6.876, 2.82, 13.272], [4.222, 5.388, 11.848], [7.736, 7.281, 10.451], [7.172, 8.71, 6.56], [9.15, 4.534, 12.096], [6.379, 1.548, 12.306], [8.358, 9.813, 6.191], [4.127, 9.036, 6.066], [3.829, 6.07, 5.984], [2.122, 2.226, 5.684], [4.749, 6.852, 11.514], [5.212, 2.128, 9.901], [5.762, 9.239, 5.894], [9.693, 8.768, 9.349], [10.261, 5.813, 17.256], [7.406, 1.73, 19.784], [1.477, 8.439, 15.559], [4.503, 9.052, 24.464], [1.001, 5.17, 25.944], [2.75, 1.215, 25.567], [4.36, 7.751, 20.647], [7.998, 3.808, 24.474], [6.198, 4.974, 21.771], [2.751, 6.467, 25.572], [9.741, 5.218, 23.992], [8.003, 7.616, 25.999], [9.738, -0.033, 23.981], [1.0, 7.613, 25.995], [4.448, 9.457, 22.312], [1.0, 3.804, 24.469], [8.106, 9.164, 22.315], [10.12, 6.925, 21.116], [7.874, 1.114, 21.696], [6.253, 7.937, 24.183], [4.234, 3.033, 18.708], [2.75, 5.217, 23.989], [7.769, 6.278, 21.535], [1.059, 8.2, 20.49], [7.998, 2.363, 25.997], [8.0, 9.054, 24.464], [9.747, 2.691, 24.18], [9.609, 5.081, 21.837], [9.75, 7.937, 24.18], [0.999, 9.053, 24.466], [7.995, -0.079, 25.938], [0.966, 4.412, 22.342], [8.299, 7.956, 20.65], [0.944, 1.258, 21.921], [9.746, 1.217, 25.566], [6.249, 2.691, 24.183], [2.604, 0.173, 21.844], [6.252, 5.22, 23.99], [5.825, 0.74, 20.262], [1.762, 2.613, 18.627], [10.647, 1.522, 18.321], [3.065, 9.778, 16.589], [4.502, -0.082, 25.937], [2.752, 2.688, 24.178], [1.001, 2.361, 25.99], [9.762, 0.296, 21.808], [6.248, -0.032, 23.979], [4.501, 7.612, 25.994], [8.021, 3.966, 22.398], [2.751, 7.938, 24.18], [8.088, 7.939, 18.595], [6.252, 6.467, 25.577], [6.281, 8.554, 20.581], [5.732, 4.394, 18.564], [6.248, 1.214, 25.567], [9.693, 3.004, 17.348], [4.51, 3.915, 22.357], [0.992, -0.08, 25.937], [6.313, -0.308, 21.837], [9.552, 1.574, 19.898], [2.896, 5.149, 21.927], [6.715, 3.58, 20.172], [2.431, 6.765, 20.82], [1.032, 9.239, 22.297], [7.997, 5.171, 25.954], [9.749, 6.468, 25.576], [4.497, 2.36, 25.996], [4.501, 3.804, 24.471], [2.748, -0.035, 23.984], [2.695, 4.115, 20.255], [4.5, 5.17, 25.946], [2.82, 9.254, 20.42], [9.308, 4.661, 18.024], [1.691, 0.075, 18.526], [0.823, 8.101, 18.356], [5.956, 7.911, 16.914], [3.02, 8.711, 15.443], [7.131, 2.366, 14.807], [4.873, 5.664, 17.209], [5.395, 5.763, 19.951], [6.957, 9.906, 13.117], [5.939, 1.687, 16.174], [4.073, 7.692, 18.542], [1.192, 9.43, 17.261], [5.933, 0.006, 16.761], [7.391, 9.171, 17.452], [7.586, 5.048, 17.781], [9.819, 9.405, 20.32], [9.646, 4.575, 19.783], [6.655, 2.492, 17.662], [4.603, 6.493, 22.168], [3.621, 8.987, 14.15], [3.662, 7.384, 16.064], [10.364, 0.042, 16.834], [4.669, 7.164, 17.26], [2.984, 2.804, 19.554], [5.703, 0.319, 13.01], [8.339, 9.09, 16.08], [4.421, 2.388, 16.137], [3.19, 1.647, 20.526], [4.669, 10.274, 11.995], [7.906, 0.14, 18.366]]}, "run_times": ["melt and quench of 2 cells with the learned potential PET-MAD, 64 runs (174 atoms): 2,265 to 5,448 s each on 4 vCPUs (AMD EPYC, Intel Xeon).", "r²SCAN relaxation, 127 runs (174 atoms): 117 to 1,138 s each on 16 vCPUs (AMD EPYC, Intel Xeon).", "HSE06 single point, 4 runs (174 atoms): 547 to 857 s each on 16 vCPUs (AMD EPYC)."]}